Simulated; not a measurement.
{"formula": "HfTi3Si4", "space_group": "Pm", "property": "plasma frequency and Fermi velocity", "method": {"name": "r²SCAN", "program": "The DFT code and BoltzTraP2 26.3.1", "known_error": "In our tests on 28 metals, its plasma frequencies missed the measured ones by 13% in the median and were mostly too high, most of all in the magnets Fe and FeSn, at 1.7 and 2.6 times the measured."}, "notes": ["BoltzTraP2 interpolated the bands from 3302 irreducible k-points. The sums over the Fermi surface are at 300 K, without spin–orbit coupling. The plasma frequency is Drude's, unscreened. All electrons are taken to have one mean free path λ, which isn't calculated. Correlations that make electrons heavier are left out."], "values": {"plasma_frequency_eV": 2.46, "rms_fermi_velocity_1e5_m_per_s": 3.93, "resistivity_times_mean_free_path_1e-16_ohm_m2": 32.8, "lowest_plasma_frequency_eV": 2.42, "highest_plasma_frequency_eV": 2.51, "resistivity_times_mean_free_path_along_best_axis_1e-16_ohm_m2": 30.7, "resistivity_times_mean_free_path_along_worst_axis_1e-16_ohm_m2": 34.8}, "structure": {"cell": {"a": 5.059, "b": 3.666, "c": 6.613, "beta": 90.5}, "sites": [["Hf", "1a", 0, 0, 0], ["Ti", "1a", 0.2435, 0, 0.4992], ["Ti", "1b", 0.4972, 0.5, 0.1481], ["Ti", "1b", 0.7435, 0.5, 0.6475], ["Si", "1a", 0.5132, 0, 0.8633], ["Si", "1a", 0.7225, 0, 0.3716], ["Si", "1b", 0.0143, 0.5, 0.2912], ["Si", "1b", 0.2326, 0.5, 0.7697]], "relaxed_in": "r²SCAN", "starting_structure": "a calculated one from the Open Quantum Materials Database"}, "ground_state": {"method": "r²SCAN", "program": "dft", "energy_above_hull_meV_per_atom": 17, "magnetic_order": "none"}, "notes_on_the_results": {"notes": ["The plasma frequency is 2.51 eV along b, 2.45 at 2° from c and 2.42 at 2° from the normal to the bc plane, with a root mean square of 2.46. On their own k-mesh, these sums have 0.23 states per eV and atom at the Fermi level.", "The resistivity times λ is 30.7 × 10⁻¹⁶ Ω m² along b, 33.1 normal to the ab plane and 34.8 along a, with a harmonic mean of 32.8."]}, "run_times": {"this_property": ["r²SCAN single point with band energies, 8 runs (8 atoms, 336 k-points): from 10 s (bands at 180 k-points) to 32 s (bands at 1,651 k-points) on 16 vCPUs (AMD EPYC), summing to 2.5 min.", "BoltzTraP2, band interpolation and Boltzmann transport, 3 runs (8 atoms, 6 bands): from 4 s (448 irreducible k-points) to 6 s (1,179 irreducible k-points) on 4 vCPUs (Intel Xeon), summing to 15 s.", "BoltzTraP2, band interpolation and Boltzmann transport (8 atoms, 6 bands, 3,302 irreducible k-points): 21 s on 32 vCPUs (AMD EPYC).", "Together these used 53 vCPU-minutes."]}}